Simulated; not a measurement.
{"formula": "Ni3(PO4)2", "space_group": "Cmce", "property": "refractive index and optical absorption", "method": {"name": "r²SCAN+U by independent particles, moved to HSE06's gap, without excitons, local fields, phonons or spin–orbit coupling", "program": "dft", "known_error": "We have no test on magnets, and in our tests on 54 other crystals with direct gaps over 1.2 eV, it missed the refractive index measured below the gap by 3% on average."}, "notes": ["In a magnet one shift for all transitions is crude, and those within an ion's own shell, which colour many such crystals, are missing.", "The onsets share the error of HSE06's gap. In our tests on 44 magnetic insulators of 3d metals, HSE06 missed the measured gap, mostly an edge of absorption, by 0.7 eV on average, and was usually too wide.", "The remaining notes are on the crystal's structure and ground state.", "In our tests on oxides of divalent Mn or Ni, the gap in r²SCAN with a U was mostly too narrow, by up to 1.8 eV.", "r²SCAN+U can choose the wrong magnetic order, or give one to a crystal that really has none."], "caution": "The crystal's structure or ground state is in some doubt; see the notes after the results.", "structure": {"cell": {"a": 5.801, "b": 10.952, "c": 7.917}, "sites": [["Ni", "4a", 0, 0, 0], ["Ni", "8e", 0.25, 0.135, 0.25], ["P", "8f", 0, 0.1236, 0.6166], ["O", "8f", 0, 0.0098, 0.7421], ["O", "8f", 0, 0.2407, 0.7241], ["O", "16g", 0.2194, 0.1202, 0.5079]], "relaxed_in": "r²SCAN+U (U = 2.4 eV on Ni)", "starting_structure": "a calculated one from the Alexandria database"}, "values": {"refractive_index_at_long_wavelengths": 1.83, "electronic_permittivity": 3.34, "refractive_index_at_589_nm": 1.85, "refractive_index_at_589_nm_by_polarisation": {"along a": 1.86, "along b": 1.84, "along c": 1.85}, "birefringence_at_long_wavelengths": 0.023, "birefringence_at_589_nm": 0.024, "abbe_number": 49, "onset_of_direct_absorption_at_1_per_μm_eV": 5.14, "onset_above_band_gap_eV": 0.23, "onset_of_direct_absorption_at_10_per_μm_eV": 5.53, "direct_absorption_at_589_nm_per_μm": 0, "efficiency_of_an_ideal_solar_cell_0.5_μm_thick_by_direct_absorption_percent": 0.0}, "ground_state": {"method": "r²SCAN+U", "program": "dft", "energy_above_hull_meV_per_atom": 23, "magnetic_order": "ferrimagnetic", "kind_of_order_is_decided_in_this_method": false}, "notes_on_the_results": {"notes": ["Every transition is moved up by 1.24 eV, which makes the least direct gap 5.08 eV, as in HSE06. The band gap in HSE06 is 4.92 eV, and without a phonon or the flip of a spin nothing is absorbed between the two.", "The transition across r²SCAN+U's least direct gap, at Γ, is forbidden or nearly so: its Kane energy 2|p|²/m is under 0.01 eV. The first transition at that point whose mean Kane energy is 1 eV or more lies 1.59 eV higher.", "Some polarisation reaches 1 per μm at 5.10 eV, and at 5.23 eV all of them do, a spread of 0.13 eV. By axis, it is first reached at 5.10 eV along a, 5.23 eV along b and 5.23 eV along c.", "Up to 12 eV, the mean ε₂, smoothed by 0.1 eV, has a peak of 2.0 at 6.1 eV.", "The remaining notes are on the crystal's structure and ground state.", "The crystal lies 23 meV per atom above another structure of this formula, a measured one (COD 9005770) in space group P2_1/c.", "The magnetic order is undecided, since the lowest states are too close to rank with confidence.", "The gap depends on the order: in r²SCAN+U and on the same k-points, another state, with opposed spins and no net moment, has a gap that is 0.07 eV narrower."]}, "run_times": {"this_property": ["HSE06 single point (26 atoms, 32 k-points, spin-polarised): 58 s on 16 vCPUs (AMD EPYC).", "r²SCAN+U single point with independent-particle optics (26 atoms, 160 k-points, 80-point k-mesh for the optics, 207 bands, k·p interpolation between the k-points, spin-polarised): 1.9 min on 16 vCPUs (Intel Xeon).", "r²SCAN+U single point with independent-particle optics (26 atoms, 160 k-points, 1 k-point for the optics, 70 empty bands, spin-polarised): 1.8 min on 16 vCPUs (Intel Xeon).", "Together these used 75 vCPU-minutes."]}}